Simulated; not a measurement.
{"formula": "Cr5Ge3", "space_group": "I4/mcm", "property": "a calculation that gave no result", "of": "relaxed structure and ground state", "method": {"name": "r²SCAN-L", "program": "VASP 6.6.1", "in_general": "The crystal is relaxed with density functional theory in VASP, a plane-wave PAW code, using r²SCAN-L, a meta-GGA functional that takes the density's Laplacian in place of the orbitals' kinetic energy, with spin. DFT starts from a learned potential's guess (PET-MAD or PET-OMat) where that lies near the starting structure, and from the starting structure too where the guess goes far. A few collinear magnetic orders are tried wherever a moment survives, and the relaxation keeps the starting symmetry unless such an order lowers it. All this is at 0 K, for perfectly ordered crystals, without zero-point energy, spin–orbit coupling, a Hubbard U or long-range dispersion forces. VASP gives the energies, forces and stresses, and our own optimiser moves the atoms and the cell, with the stress corrected for the finite cutoff. With moments it converges badly in VASP at these settings. In our tests on 16 small magnets a tenth of its runs failed, and only four crystals had a result after four or more hours on 16 CPUs. Four elements that it doesn't take here converged in it to energies that seem too low by over 0.1 eV per atom, and a compound could do the same."}, "notes": ["Its times may leave out other runs that it had begun."], "structure": {"relaxed_in": null, "starting_structure": "a calculated one from the Materials Project", "before_relaxation": {"space_group": "I4/mcm", "cell": {"a": 9.321, "c": 4.717}, "sites": [["Cr", "4b", 0, 0.5, 0.25], ["Cr", "16k", 0.0782, 0.2351, 0], ["Ge", "4a", 0, 0, 0.25], ["Ge", "8h", 0.1666, 0.6666, 0]]}}, "notes_on_the_results": {"notes": ["It was stopped before it finished."]}, "run_times": {"this_calculation": ["VASP, r²SCAN-L single point (16 atoms, 24 k-points, spin-polarised, light settings): 62 min on 4 vCPUs (AMD EPYC).", "The learned potential PET-OMat, finite-difference Hessian to precondition DFT's relaxation (16 atoms): 13 s on 4 vCPUs (AMD EPYC).", "VASP, r²SCAN-L relaxation, with its SCF unconverged (16 atoms, 160 k-points, spin-polarised): 5.9 h on 16 vCPUs (AMD EPYC).", "VASP, check of an input that wasn't run, unfinished: 2 s on 16 vCPUs (AMD EPYC).", "VASP, r²SCAN-L relaxation, unfinished (16 atoms, 160 k-points, spin-polarised): 6.0 h on 16 vCPUs (AMD EPYC).", "Together these used 195 vCPU-hours."]}}